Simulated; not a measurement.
{"formula": "Au3Bi", "space_group": "R-3m", "property": "band gap", "method": {"name": "HSE06, without phonons or spin–orbit coupling, but for the values that name the coupling", "program": "dft", "known_error": "In our tests HSE06 closed several narrow gaps, of up to 0.3 eV, and an optical one of 0.75 eV. A zero can also be false where the real crystal has a lower symmetry."}, "values": {"band_gap_eV": 0.0, "band_gap_with_spin_orbit_eV": 0.0}, "structure": {"cell": {"a": 5.704, "c": 26.973}, "sites": [["Au", "3a", 0, 0, 0], ["Au", "6c", 0, 0, 0.1664], ["Au", "18h", 0.1647, 0.8353, 0.7491], ["Bi", "3b", 0, 0, 0.5], ["Bi", "6c", 0, 0, 0.3549]], "relaxed_in": "r²SCAN", "starting_structure": "a calculated one from the Alexandria database"}, "ground_state": {"method": "r²SCAN", "program": "dft", "energy_above_hull_meV_per_atom": 57, "band_gap_eV": 0.0, "band_gap_with_spin_orbit_eV": 0.0, "magnetic_order": "none"}, "notes_on_the_results": {"notes": ["When HSE06 is made self-consistent with spin–orbit coupling, there is still no gap."]}, "run_times": {"this_property": ["HSE06 single point with band energies (12 atoms, 64 k-points, bands at 11 k-points): 57 s on 16 vCPUs (Intel Xeon).", "r²SCAN+SOC single point with band energies (12 atoms, 108 k-points, with a search for the band edges over many further k-points): 42 s on 16 vCPUs (Intel Xeon).", "HSE06+SOC single point with band energies (12 atoms, 64 k-points, bands at 4 k-points): 7.2 min on 32 vCPUs (Intel Xeon).", "Together these used 4.3 vCPU-hours."]}}